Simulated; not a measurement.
{"formula": "InIrF6", "space_group": "C2/m", "property": "lattice thermal conductivity", "of": {"temperature_K": 600}, "method": {"name": "the phonons' Boltzmann equation with three-phonon, four-phonon and isotope scattering, and wave-like tunnelling between branches, on forces from r²SCAN+rVV10", "program": "The DFT code, phono3py 4.13 and FourPhonon 1.3, with our own scripts for the force constants", "known_error": "In our tests near 300 K, some in PBEsol, crystals that were too anharmonic for this method or had imaginary modes came out at 0.3 to 4 times the measured value."}, "notes": ["The crystal is taken as perfectly ordered, and any mixing of its elements on one kind of site, as in a solid solution, would usually lower the conductivity, and greatly if their masses differ widely.", "An element's sites are numbered in the order in which the structure lists them.", "Wavevectors q are in the reciprocal axes of the conventional cell. After ≡ comes the shortest equivalent one.", "The values leave out spin–orbit coupling.", "The remaining notes are on the crystal's structure and ground state.", "In our tests on compounds of Rh, Ir, Pd, Pt or Au with oxygen or a halogen, the gap in r²SCAN+rVV10 was typically 30 to 50% narrower than HSE06's, which may itself be too wide.", "With spin–orbit coupling a gap in r²SCAN+rVV10 is usually too narrow, so it needn't be nearer the real one than the gap without."], "caution": "Some of these results are doubtful; see the notes after them.", "values": {"conductivity_W_per_m_K": null}, "structure": {"cell": {"a": 5.175, "b": 8.023, "c": 5.163, "beta": 102.35}, "sites": [["In", "2a", 0, 0, 0], ["Ir", "2d", 0, 0.5, 0.5], ["F", "4i", 0.2193, 0, 0.7115], ["F", "8j", 0.2213, 0.3426, 0.7598]], "relaxed_in": "r²SCAN+rVV10", "starting_structure": "a calculated one from the Alexandria database"}, "ground_state": {"method": "r²SCAN+rVV10", "program": "dft", "energy_above_hull_meV_per_atom": 77, "magnetic_order": "none"}, "notes_on_the_results": {"notes": ["The conductivity isn't settled, since at 600 K the calculated widths of its phonons are on average 21.0% of their frequencies, counting none as over 100%, and we trust this perturbation theory only up to 8%. Without four-phonon scattering, whose calculated rates are unsure once they are so high, the mean width would be 11.1%. The fitted force constants give no imaginary phonon.", "Much of the heat would pass by tunnelling between modes, which this method overestimates in a crystal of weakly bound layers, chains or molecules. The solution itself came to 1.21 W/(m K), as a mean over directions. That and the figures below may be far off, and count as no values. In our tests, crystals that were too anharmonic mostly came out at 0.4 to 0.9 times their measured conductivities, but CuI at 4 times. The force constants were fitted to the forces in 178 randomly displaced supercells, with Born charges found by perturbation theory with r²SCAN.", "By direction, the solution came to 1.58 W/(m K) along a, 0.52 along b and 1.41 along c, and its principal values are 0.52, 1.28 and 1.83. The lowest lies along b. The lowest isn't settled, since much of it is tunnelling between modes, which this method overestimates across weakly bound layers or chains.", "The heat capacity is 3.00 MJ/(m³ K). In displacements as large as classical thermal motion's, the cubic forces are 26% of the harmonic ones. The strongest bonds set that figure, which says little of a loosely held atom. Over all the modes, most of which carry little heat, the phonons' widths are on average 21.0% of their frequencies, and would be 11.1% without four-phonon scattering. Four-phonon collisions make 42% of the scattering of those that carry the heat.", "Half of the heat is carried by phonons below 59 cm⁻¹, and nine tenths below 271, in a spectrum that reaches 682 and whose widest gap runs from 532 to 575. Half is carried by free paths of over 2.2 nm, in modes that hold 1.9% of the heat capacity. Half is carried by phonons that are faster than 3.0 km/s, and half by those that live longer than 0.70 ps. These medians follow whichever modes still carry the heat, so more scattering can raise them.", "By frequency, in steps of 50 cm⁻¹ from zero, the shares of the heat are 46, 25, 11, 6, 2, 1, 1, 1, 1 and 3%, with 3% above 500. By branch, counted from the lowest at each wavevector, the first 6 carry 19, 19, 28, 6, 3 and 6%, and the other 18 together 20%.", "These are the 8 modes with the largest shares of the heat on this mesh of 1,134 wavevectors, each with its number of equivalent wavevectors, its frequency, speed and lifetime, and their joint share: branch 3 at q = (1/9, 1/7, 0), ×4, 36 cm⁻¹, 4.8 km/s, 5.0 ps, 3.5%; branch 3 at q = (0, 1/7, 1/9), ×4, 37 cm⁻¹, 4.8 km/s, 3.8 ps, 2.8%; branch 3 at q = (1/9, 0, 0), ×2, 35 cm⁻¹, 4.8 km/s, 5.1 ps, 2.3%; branch 3 at q = (0, 0, 1/9), ×2, 36 cm⁻¹, 5.0 km/s, 4.0 ps, 1.9%; branch 3 at q = (1/9, 2/7, 0), ×4, 40 cm⁻¹, 4.0 km/s, 3.3 ps, 1.3%; branch 3 at q = (0, 1/7, 0), ×2, 17 cm⁻¹, 2.7 km/s, 10 ps, 1.1%; branch 3 at q = (1/9, 1/7, 1/9), ×4, 64 cm⁻¹, 5.0 km/s, 1.5 ps, 1.0%; branch 2 at q = (1/9, 1/7, −1/9), ×4, 18 cm⁻¹, 2.5 km/s, 5.1 ps, 1.0%. The modes nearest Γ also stand for the longer waves that the mesh misses, so their shares, and those of the lowest frequencies, depend on the mesh. The four-phonon rates are sampled at random, so the lifetime and share of a mode that is scattered mostly that way can be far off.", "It would be 56% higher without four-phonon scattering, the same with one isotope of each element, and 1% lower by relaxation times, which treat every collision as resisting the flow. Tunnelling between modes gives 42% of it, or 0.50 W/(m K), which is left out of the shares of the heat above. Our own correction for the longest sound waves, which phono3py's mesh samples poorly, gives 5% of the conductivity. In grains of 100 nm, whose walls scatter every phonon, it is 1.17 W/(m K), or 97% as much. That includes 0.50 W/(m K) of tunnelling, which was calculated again with the walls' scattering added to the modes' widths. Of the heat in those grains, tunnelling aside, half is carried below 65 cm⁻¹ and nine tenths below 333, and the lowest three branches carry 64%. Tunnelling isn't calculated again for the mean values without four-phonon scattering and with one isotope of each element, but is held at 0.50 W/(m K).", "By the fitted force constants, the lowest optical mode at Γ is 91 cm⁻¹, moving the atoms mostly along b, with 62% of its kinetic energy on In, 26% on Ir and 12% on F; and the lowest mode of the waves that double the cell, at the zone-boundary point q = (1, 0, 0) ≡ (0, 1, 0), is 19 cm⁻¹, with 46% of its kinetic energy on Ir, 30% on In and 24% on F (15% on F2). Under 40 cm⁻¹ the fit can be off by tens of cm⁻¹, and can hide a weak instability. A mode can be low because its atoms are heavy, so these shares needn't show which atom is held most loosely.", "At 600 K its phonons are strongly damped. Heat then also shifts their frequencies, which is left out, and can change the value by a third or more.", "In its harmonic spectrum, by frozen waves, a mode at Γ or on the zone's boundary is too soft, beside the calculation's noise, to be sure of its frequency or that it's real."]}, "run_times": {"this_property": ["Drawing of randomly displaced supercells: 2 s on 4 vCPUs (AMD EPYC).", "r²SCAN+rVV10 single point, 36 runs: from 5 s to 21 s (both of those: 40 atoms, 9 k-points) on 16 vCPUs, summing to 6.2 min.", "r²SCAN+rVV10 single point, 146 runs: from 10 s (24 atoms, 12 k-points) to 40 s (40 atoms, 2×2×2 k-mesh) on 4 vCPUs (Intel Xeon), summing to 50 min.", "r²SCAN DFPT permittivity and Born charges with their ground state (8 atoms, 160 k-points, further k-points of its own for the field's response): 17 s on 16 vCPUs (Intel Xeon).", "phono3py and FourPhonon, phonon Boltzmann transport with three-phonon scattering and randomly sampled four-phonon processes, after a fit of force constants to given forces (8 atoms, 1,134 three-phonon q-points): 5.1 min on 16 vCPUs (AMD EPYC).", "Together these used 6.4 vCPU-hours."]}}